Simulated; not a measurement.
{"formula": "K3YNp2S6", "space_group": "C2/m", "property": "refractive index and optical absorption", "method": {"name": "r²SCAN+rVV10 by independent particles, moved to HSE06's gap, without excitons, local fields, phonons or spin–orbit coupling", "program": "dft", "known_error": "In our test on PbTe, whose gap spin–orbit coupling nearly closes, this method falsely made it a solar cell of 28% efficiency."}, "notes": ["Spin–orbit coupling, which is left out, splits a partly filled f shell, and may change the gap and this spectrum markedly.", "The onsets share the error of HSE06's gap. We have no test on such magnets, and in our tests on four magnetic dioxides of actinides HSE06 missed the measured gap by 0.3 eV on average.", "Coordinates of k are in the reciprocal axes of the conventional cell.", "The remaining notes are on the crystal's structure and ground state.", "A partly filled 5f shell has several states in r²SCAN, and a calculation can end in one that is up to 0.1 eV per atom above the lowest, with another gap and another ranking of the magnetic orders.", "The ground state's moments on neptunium are the spins alone, without the orbital moments that spin–orbit coupling brings. The real moments on neptunium, and their order, may be quite different, or they may vanish.", "r²SCAN puts the filled 5f levels of neptunium too high and the empty ones too low, so the real gap may be much wider than r²SCAN's.", "The ground state's two gaps alone don't show whether spin–orbit coupling has inverted the bands.", "With spin–orbit coupling a gap in r²SCAN+rVV10 is usually too narrow, unless the bands are inverted, so it needn't be nearer the real one than the gap without.", "r²SCAN+rVV10 can choose the wrong magnetic order, or give one to a crystal that really has none."], "caution": "Some of these results are doubtful; see the notes after them.", "structure": {"cell": {"a": 7.117, "b": 12.327, "c": 7.632, "beta": 108.11}, "sites": [["K", "2a", 0, 0, 0], ["K", "4g", 0, 0.3328, 0], ["Y", "2d", 0, 0.5, 0.5], ["Np", "4h", 0, 0.1666, 0.5], ["S", "4i", 0.2418, 0, 0.7065], ["S", "8j", 0.2324, 0.3364, 0.7065]], "relaxed_in": "r²SCAN+rVV10", "starting_structure": "a calculated one from the Alexandria database"}, "values": {"refractive_index_at_long_wavelengths": 2.34, "electronic_permittivity": 5.49, "refractive_index_at_589_nm": 2.65, "refractive_index_at_589_nm_by_polarisation": {"perpendicular to the ab plane": 2.2, "along a": 2.85, "along b": 2.88}, "birefringence_at_long_wavelengths": 0.365, "birefringence_at_589_nm": 0.675, "abbe_number": null, "onset_of_direct_absorption_at_1_per_μm_eV": 1.78, "onset_above_band_gap_eV": 0.21, "onset_of_direct_absorption_at_10_per_μm_eV": 2.06, "direct_absorption_at_589_nm_per_μm": 11, "efficiency_of_an_ideal_solar_cell_0.5_μm_thick_by_direct_absorption_percent": 23.3}, "ground_state": {"method": "r²SCAN+rVV10", "program": "dft", "energy_above_hull_meV_per_atom": 0, "magnetic_order": "ferromagnetic", "kind_of_order_is_decided_in_this_method": false}, "notes_on_the_results": {"notes": ["Spin–orbit coupling takes much of r²SCAN+rVV10's gap, so this spectrum, which lacks it, may be far from the real one.", "Every transition is moved up by 0.92 eV, which makes the least direct gap 1.78 eV, as in HSE06. The band gap in HSE06 is 1.56 eV, and without phonons nothing is absorbed between the two.", "The transition across r²SCAN+rVV10's least direct gap, at the zone-boundary point k = (0, 1, 0), is weak: its Kane energy 2|p|²/m is 0.86 eV, as a mean over polarisations. The first transition at that point whose mean Kane energy is 1 eV or more lies 2.46 eV higher.", "Some polarisation reaches 1 per μm at 1.78 eV, and at 2.29 eV all of them do, a spread of 0.52 eV. The first polarisation lies along b and the last perpendicular to the ab plane, 90° apart.", "Up to 9 eV, the mean ε₂, smoothed by 0.1 eV, has peaks of 3.2 at 2.6 eV, 2.8 at 3.1 eV, 5.1 at 5.1 eV and 5.4 at 5.9 eV.", "Light of 589 nm lies above the direct gap, so the index there is the real part of a complex one, which we haven't tested and which can change fast with the wavelength. The mean index doesn't rise from 656 nm to 486, where it is 2.80 and 2.41, so it has no Abbe number.", "Sunlight (AM1.5G) offers 26.8 mA/cm² above the band gap of 1.56 eV, of which a film 500 nm thick on a mirror, with no reflection at its front, absorbs 20.2 by direct transitions. With only the radiative loss of a perfect absorber with that gap, a film's efficiency would be 23.3%. That is as uncertain as the absorption near the edge.", "The shift exceeds the gap that it corrects, so the strength of the absorption near the edge is uncertain. Where that absorption is strong, the index is uncertain too, even at long wavelengths. In a magnet one shift for all transitions is crude, and those within an ion's own shell, which colour many such crystals, are missing. With Np, spin–orbit coupling could lower the edge by anything from almost nothing to about 1.2 eV, and no value from this spectrum is corrected for that. If p, d or f levels of Np form a band edge, spin–orbit coupling mixes them, which can brighten a weak or forbidden transition, though not one that parity forbids, and can shrink the spread between polarisations. r²SCAN+rVV10 misplaces the f levels of Np, so the transitions from or to them are unreliable.", "The remaining notes are on the crystal's structure and ground state.", "The magnetic order is undecided, since the lowest states are too close to rank with confidence.", "The gap depends on the order: in r²SCAN+rVV10 and on the same k-points, another state, with opposed spins and no net moment, has a gap that is 0.15 eV wider."]}, "run_times": {"this_property": ["HSE06 single point with band energies, 2 runs (12 atoms, 3×3×3 k-mesh, bands at 7 k-points, spin-polarised): 6.8 to 10 min each on 16 vCPUs (Intel Xeon).", "PBEsol+U single point, 2 runs (12 atoms, 8 k-points, spin-polarised): 10 to 82 s each on 4 vCPUs (Intel Xeon).", "PBEsol+U search for the lowest filling of the orbitals (12 atoms, 8 k-points, spin-polarised, light settings): 40 s on 4 vCPUs (Intel Xeon).", "r²SCAN+rVV10 single point with independent-particle optics, 2 runs (12 atoms, 160 k-points, spin-polarised): 97 s (1 k-point for the optics, 48 empty bands) and 13 min (87 empty bands, k·p interpolation between the k-points) on 16 vCPUs (Intel Xeon).", "Together these used 8.7 vCPU-hours."]}}